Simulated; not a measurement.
{"formula": "Mg2Si", "space_group": "Fm-3m", "property": "the elastic constants, and the bulk, shear and Young's moduli", "method": {"name": "small strains, starting from the crystal as relaxed in PBE+D3", "program": "our DFT code", "run_in": "PBE+D3", "as_run": ["Our DFT code strained the relaxed crystal, in PBE+D3."], "in_general": "The cell is strained slightly along each independent direction, its atoms are relaxed, and the elastic constants are read from the stresses, in the ground state's own method and magnetic order. The moduli are Hill's means for a dense polycrystal at 0 K. They say how a perfect crystal gives at first, and nothing of when it yields or breaks. Our DFT code, VASP or ABINIT gives the forces and stresses, and our own scripts fit the constants to them. Outside our DFT code they also relax the atoms, and they correct VASP's stress for its cutoff."}, "notes": ["Our DFT code strained the relaxed crystal, in PBE+D3."], "structure": {"cell": {"a": 6.274}, "sites": [["Mg", "8c", 0.25, 0.25, 0.25], ["Si", "4a", 0, 0, 0]], "relaxed_in": "PBE+D3", "starting_structure": "a measured one from the Crystallography Open Database"}, "values": {"bulk_modulus_in_GPa": 59, "shear_modulus_in_GPa": 49, "Young's_modulus_in_GPa": 116}, "notes_on_the_results": {"notes": ["Elastic constants in GPa (atoms relaxed under strains of about 1%): C₁₁ = 124, C₁₂ = 26.0, C₄₄ = 49.6.", "A polycrystal, by Hill's mean: bulk modulus 58.8 GPa, shear modulus 49.5 GPa, Young's modulus 116 GPa, Poisson's ratio 0.17."]}, "run_times": {"this_calculation": ["Our DFT code, PBE+D3 relaxation in a fixed cell for the elastic constants, 2 runs (3 atoms, 17×17×17 k-mesh, 3 steps): 7 to 16 s each on 16 vCPUs (Intel Xeon)."]}}